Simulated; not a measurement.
{"formula": "LiCaAlF6", "space_group": "P-31c", "property": "the elastic constants, and the bulk, shear and Young's moduli", "method": {"name": "small strains, starting from the crystal as relaxed in vdW-DF3-opt2", "program": "VASP 6.6.1", "run_in": "vdW-DF3-opt2", "as_run": ["VASP strained the relaxed crystal, in vdW-DF3-opt2."], "in_general": "The cell is strained slightly along each independent direction, its atoms are relaxed, and the elastic constants are read from the stresses, in the ground state's own method and magnetic order. The moduli are Hill's means for a dense polycrystal at 0 K. They say how a perfect crystal gives at first, and nothing of when it yields or breaks. Our DFT code, VASP or ABINIT gives the forces and stresses, and our own scripts fit the constants to them. Outside our DFT code they also relax the atoms, and they correct VASP's stress for its cutoff."}, "notes": ["VASP strained the relaxed crystal, in vdW-DF3-opt2."], "structure": {"cell": {"a": 5.014, "c": 9.624}, "sites": [["Li", "2c", "1/3", "2/3", 0.25], ["Ca", "2b", 0, 0, 0], ["Al", "2d", "2/3", "1/3", 0.25], ["F", "12i", 0.0275, 0.3747, 0.6424]], "relaxed_in": "vdW-DF3-opt2", "starting_structure": "a measured one from the Crystallography Open Database"}, "values": {"bulk_modulus_in_GPa": 72, "shear_modulus_in_GPa": 38, "Young's_modulus_in_GPa": 98}, "notes_on_the_results": {"notes": ["Elastic constants in GPa (atoms relaxed under strains of about 1%, x along a and y in the plane of a and b): C₁₁ = 121, C₁₂ = 43.6, C₁₃ = 52.7, C₃₃ = 107, C₄₄ = 52.5, C₁₅ = 18.7.", "A polycrystal, by Hill's mean: bulk modulus 72.0 GPa, shear modulus 38.5 GPa, Young's modulus 97.9 GPa, Poisson's ratio 0.27."]}, "run_times": {"this_calculation": ["The learned potential PET-OMat, finite-difference Hessian to precondition DFT's relaxation, 5 runs (18 atoms): 12 to 13 s each on 4 vCPUs (AMD EPYC), summing to 63 s.", "VASP, vdW-DF3-opt2 relaxation in a fixed cell for the elastic constants, 5 runs (18 atoms, 108 k-points): from 58 s (2 steps) to 4.5 min (3 steps) on 32 vCPUs, summing to 14 min.", "Together these used 7.8 vCPU-hours."]}}